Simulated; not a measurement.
{"material": "amorphous SiO₂/largely crystalline HfO₂ with an oxide layer of 75% Nb and 25% Ge", "family": "dipole layers between amorphous silica and largely crystalline hafnia", "design": {"dopant": "Ge", "codopant": "Nb", "share": 75}, "added_cations_1e14_per_cm2": {"Ge": 1.81, "Nb": 5.44}, "method": "Learned potentials made this structure. NEP89 quenched the two films, and PET-MAD relaxed them, and then, with every mass set to 25 u, melted the middle of the stack at 5000 K, held it at 3200 K for 4.5 ps, cooled it to 1400 K in 9 ps and then to 100 K, and relaxed it. r²SCAN at 500 eV (PAW, Γ point, dipole correction) then relaxed it for up to 12 steps, towards 0.12 eV/Å. Atoms tagged 0 stayed where the potentials put them, and those tagged 2 moved as one body. The undoped stacks' and crystalline oxides' values were calculated beforehand in the DFT code, with the same PAW files. A threshold shift is the vacuum step of a blank, which is the same stack with a layer of HfO₂, less this stack's.", "check_against_measurements": "This method missed its check: for six elements, differences between mean shifts were 0.32 V off, where 0.25 was allowed and predicting no change gives 0.44. That supports a large change's direction, and not its size. The other quantities are unchecked. No measured shift was compared for Ge. No measured shift was compared for Nb.", "limits": "There is no silicon channel, gate metal or fixed charge, and the layer was put at the interface by hand. The potentials have no explicit long-range electrostatics. PET-MAD's energies favour large dipoles more than r²SCAN's do, so it probably exaggerates differences between layers. The slab's free faces can set its gap. The melt's height is fixed by an assumed volume for each oxide, which the added thickness mostly repeats.", "note": "This is one small glass. Its step scatters from glass to glass by 0.6 to 1.2 V, depending on the layer, so only the mean of many is a prediction. A state's shares are as the DFT code divides it among the atoms, and another division would give other shares.", "zero_of_the_shifts": "The blank only adds HfO₂ to HfO₂, which should shift nothing, yet its vacuum step lies 0.26 ± 0.05 V from that of the stack with no layer, for an unknown cause. So the zero of these shifts is unsure by about that much, and those from the blank were mostly more negative than the measured ones. This layer's mean shift is negative from the blank and positive from the stack with no layer, so the calculation doesn't show which way it moves a threshold.", "threshold_shift_of_all_cells_V": {"mean": -0.16, "standard_error": 0.061, "cells": 126, "mean_from_the_stack_with_no_layer": 0.1}, "r2SCAN": {"vacuum_step_hafnia_less_silica_eV": -2.001, "slab_gap_eV": 3.825, "highest_filled_state_shares": {"O": 0.95, "Si": 0.01, "Hf": 0.02, "Nb": 0.02, "Ge": 0.0}, "lowest_empty_state_shares": {"O": 0.31, "Si": 0.01, "Hf": 0.04, "Nb": 0.63, "Ge": 0.01}, "threshold_shift_V": -0.385, "largest_force_left_eV_per_angstrom": 0.061, "dopants": {"Ge": {"effective_coordination_number": 3.99, "oxygen_bond_angstrom": 1.741, "share_of_its_oxygens_on_Si": 0.75, "share_of_its_oxygens_on_Hf": 0.0}, "Nb": {"effective_coordination_number": 4.25, "oxygen_bond_angstrom": 1.906, "share_of_its_oxygens_on_Si": 0.27, "share_of_its_oxygens_on_Hf": 0.54}}, "Si_O_Si_bridges": 39, "oxygens_on_one_Si": 18, "O_O_bonds": 0}, "structure_from_the_learned_potentials": {"cell_angstrom": [10.5, 10.5, 30.0], "elements": "O Si Si Si O O O Si O O O Si Si O Si O Si Si Si O Si O O Si O O O Si Si O O O O O Si O O Si O O Si O O O O Si O O Si O O O O Si O Si O O O Si Si O O Si O O O O O O O O Hf O O Hf O O O O Hf O O Hf Hf O Hf O O O Hf O Hf O O O O O Hf O Hf O O O Hf O O Hf O O Hf Hf O O Hf O O O O Hf Hf O O O O Hf O Hf O O Hf O O O Hf O O O Hf O Hf O O Hf O O Nb O Ge O Ge Nb O O O O O Nb O Nb Nb O O Nb O O O O O O O", "tags": "111000111110010001101110010110011100010110000011001010110000011100100001212122111212211222111112212121112212111121222211221111222212112222221121111111111111111111111111111", "positions_angstrom": [[5.33, 4.694, 12.098], [6.737, 5.549, 11.949], [6.418, 7.307, 9.429], [1.159, 3.825, 6.234], [6.919, 7.622, 6.25], [6.469, 1.469, 6.471], [10.172, 4.384, 10.247], [9.18, 3.758, 11.373], [4.772, 2.98, 15.249], [5.703, 1.69, 13.064], [5.303, 0.372, 10.749], [8.874, 3.632, 6.56], [10.361, 4.846, 8.735], [6.593, 0.011, 19.458], [3.841, 4.795, 6.038], [1.033, 4.197, 7.821], [7.846, 0.888, 7.149], [8.317, 1.212, 10.17], [4.448, 9.582, 10.3], [4.77, 3.497, 5.639], [6.606, 7.993, 13.99], [9.889, 1.036, 10.107], [0.964, 3.235, 14.759], [8.081, 8.376, 7.134], [1.217, 0.791, 8.471], [8.138, 4.728, 12.149], [1.856, 8.238, 7.652], [6.584, 0.3, 16.527], [0.478, 10.495, 9.628], [8.982, 2.022, 6.853], [10.392, 9.069, 9.103], [6.755, 6.863, 12.866], [5.422, 8.308, 10.188], [7.674, 7.813, 15.199], [2.26, 1.358, 7.368], [3.602, 4.779, 7.637], [3.718, 9.927, 8.861], [4.802, 1.567, 14.425], [2.317, 4.683, 5.446], [7.855, 0.358, 11.45], [3.768, 4.503, 11.636], [7.567, 8.204, 8.693], [1.594, 2.268, 6.219], [10.159, 4.002, 5.608], [4.715, 6.122, 5.716], [6.066, 3.047, 6.522], [3.102, 5.994, 11.633], [8.153, 2.77, 10.574], [0.318, 7.854, 8.127], [0.245, 6.421, 8.901], [1.366, 10.343, 10.964], [8.157, 9.908, 6.592], [2.65, 3.617, 12.535], [4.162, 3.597, 8.579], [10.318, 3.17, 12.411], [9.481, 10.329, 16.949], [7.372, 3.883, 5.998], [3.384, 2.216, 8.18], [7.768, 0.681, 8.734], [3.17, 9.232, 7.485], [5.41, 7.195, 6.726], [3.879, 3.902, 10.133], [6.879, 6.133, 10.42], [1.12, 3.772, 13.209], [5.585, 6.609, 8.241], [2.811, 0.039, 6.592], [3.592, 9.246, 11.653], [9.612, 7.793, 7.006], [8.996, 4.578, 7.882], [4.389, 8.449, 6.794], [5.712, 3.369, 8.094], [2.675, 1.928, 16.579], [4.334, 10.487, 24.126], [3.443, 5.741, 15.631], [5.807, 10.488, 22.741], [2.735, 0.011, 20.292], [3.042, 8.744, 24.498], [8.327, 6.986, 22.546], [5.041, 4.216, 17.474], [7.156, 8.575, 20.865], [3.188, 3.91, 16.638], [8.33, 3.487, 22.548], [9.853, 4.941, 20.469], [4.334, 3.488, 24.128], [6.919, 5.24, 23.032], [1.66, 10.124, 18.718], [0.853, 5.149, 18.871], [5.802, 6.988, 22.739], [0.235, 1.737, 24.549], [0.235, 8.739, 24.551], [5.782, 8.593, 19.008], [10.056, 3.719, 18.048], [5.972, 1.962, 19.282], [7.158, 1.835, 20.97], [2.135, 5.226, 20.78], [3.081, 10.488, 22.54], [5.482, 8.736, 24.554], [1.763, 8.696, 20.918], [9.586, 3.487, 24.129], [6.209, 9.434, 17.262], [1.668, 5.242, 23.027], [9.642, 8.728, 20.441], [4.142, 9.014, 20.087], [7.211, 5.36, 17.146], [1.672, 1.739, 23.025], [0.55, 6.991, 22.736], [4.442, 7.651, 17.461], [6.922, 1.738, 23.034], [4.9, 6.572, 19.772], [9.58, 1.829, 20.494], [8.536, 6.951, 20.408], [0.422, 8.614, 18.897], [5.806, 3.488, 22.742], [0.21, 0.666, 16.327], [1.671, 8.74, 23.024], [0.556, 10.489, 22.735], [0.233, 5.239, 24.551], [5.48, 5.239, 24.554], [7.262, 5.332, 20.829], [3.189, 3.289, 20.424], [9.584, 6.988, 24.128], [8.332, 10.482, 22.548], [2.54, 3.869, 18.656], [9.843, 8.694, 16.997], [1.9, 1.784, 20.946], [8.376, 10.473, 20.392], [3.079, 3.49, 22.544], [9.589, 10.485, 24.128], [8.293, 5.24, 24.502], [8.295, 1.74, 24.503], [8.464, 6.996, 16.811], [3.039, 5.244, 24.498], [7.3, 7.172, 18.729], [5.095, 3.746, 20.072], [6.92, 8.738, 23.032], [3.075, 6.997, 22.542], [0.554, 3.49, 22.736], [3.043, 1.741, 24.497], [4.331, 6.99, 24.127], [5.483, 1.738, 24.554], [3.109, 7.151, 20.417], [1.12, 10.321, 13.895], [8.293, 8.737, 24.504], [6.138, 5.202, 18.98], [2.68, 9.346, 16.094], [1.351, 4.91, 16.844], [3.713, 7.56, 15.799], [9.319, 10.486, 18.569], [6.306, 0.288, 12.204], [9.793, 6.697, 18.648], [1.897, 6.625, 12.73], [10.156, 3.949, 16.18], [7.484, 3.473, 19.041], [8.157, 0.195, 16.122], [6.362, 1.72, 17.317], [0.93, 7.866, 11.905], [0.866, 5.385, 13.324], [8.703, 3.405, 20.501], [3.321, 0.981, 14.148], [6.588, 3.854, 16.002], [1.885, 9.4, 12.489], [8.426, 3.174, 15.839], [6.582, 4.812, 14.592], [2.007, 0.482, 15.59], [5.604, 0.44, 15.268], [5.145, 7.874, 14.705], [4.073, 1.443, 19.672], [2.513, 7.818, 13.873], [9.561, 5.663, 15.852], [6.574, 9.41, 13.219], [1.814, 7.048, 18.85]]}, "structure_after_r2SCAN": {"cell_angstrom": [10.5, 10.5, 30.0], "elements": "O Si Si Si O O O Si O O O Si Si O Si O Si Si Si O Si O O Si O O O Si Si O O O O O Si O O Si O O Si O O O O Si O O Si O O O O Si O Si O O O Si Si O O Si O O O O O O O O Hf O O Hf O O O O Hf O O Hf Hf O Hf O O O Hf O Hf O O O O O Hf O Hf O O O Hf O O Hf O O Hf Hf O O Hf O O O O Hf Hf O O O O Hf O Hf O O Hf O O O Hf O O O Hf O Hf O O Hf O O Nb O Ge O Ge Nb O O O O O Nb O Nb Nb O O Nb O O O O O O O", "tags": "111000111110010001101110010110011100010110000011001010110000011100100001212122111212211222111112212121112212111121222211221111222212112222221121111111111111111111111111111", "positions_angstrom": [[5.377, 4.563, 12.015], [6.751, 5.46, 11.878], [6.427, 7.295, 9.421], [1.159, 3.825, 6.234], [6.919, 7.622, 6.25], [6.469, 1.469, 6.471], [10.209, 4.352, 10.237], [9.208, 3.728, 11.347], [4.766, 2.813, 15.184], [5.747, 1.538, 13.112], [5.359, 0.366, 10.694], [8.874, 3.632, 6.56], [10.361, 4.846, 8.735], [6.477, 0.007, 19.349], [3.841, 4.795, 6.038], [1.033, 4.197, 7.821], [7.846, 0.888, 7.149], [8.336, 1.207, 10.156], [4.475, 9.58, 10.28], [4.77, 3.497, 5.639], [6.623, 7.913, 13.886], [9.908, 1.049, 10.094], [1.009, 3.201, 14.695], [8.081, 8.376, 7.134], [1.217, 0.791, 8.471], [8.187, 4.722, 12.109], [1.856, 8.238, 7.652], [6.683, 0.139, 16.329], [0.481, 10.492, 9.621], [8.982, 2.022, 6.853], [10.392, 9.069, 9.103], [6.658, 6.743, 12.817], [5.437, 8.295, 10.192], [7.776, 7.72, 14.998], [2.26, 1.358, 7.368], [3.602, 4.779, 7.637], [3.718, 9.927, 8.861], [4.768, 1.376, 14.403], [2.317, 4.683, 5.446], [7.909, 0.342, 11.439], [3.798, 4.459, 11.619], [7.567, 8.204, 8.693], [1.594, 2.268, 6.219], [10.159, 4.002, 5.608], [4.715, 6.122, 5.716], [6.066, 3.047, 6.522], [3.194, 5.973, 11.659], [8.157, 2.761, 10.557], [0.318, 7.854, 8.127], [0.245, 6.421, 8.901], [1.372, 10.329, 10.96], [8.157, 9.908, 6.592], [2.676, 3.58, 12.511], [4.162, 3.597, 8.579], [10.337, 3.131, 12.384], [9.412, 10.389, 16.739], [7.372, 3.883, 5.998], [3.384, 2.216, 8.18], [7.768, 0.681, 8.734], [3.17, 9.232, 7.485], [5.41, 7.195, 6.726], [3.84, 3.886, 10.115], [6.901, 6.095, 10.373], [1.142, 3.75, 13.155], [5.585, 6.609, 8.241], [2.811, 0.039, 6.592], [3.639, 9.278, 11.65], [9.612, 7.793, 7.006], [8.996, 4.578, 7.882], [4.389, 8.449, 6.794], [5.712, 3.369, 8.094], [2.687, 1.842, 16.488], [4.424, 10.477, 23.9], [3.566, 5.706, 15.662], [5.897, 10.478, 22.515], [2.778, 0.014, 20.058], [3.132, 8.735, 24.272], [8.417, 6.976, 22.32], [5.111, 3.974, 17.404], [7.235, 8.558, 20.651], [3.246, 3.813, 16.518], [8.42, 3.477, 22.322], [9.905, 4.987, 20.339], [4.424, 3.478, 23.902], [7.008, 5.23, 22.806], [1.62, 10.182, 18.526], [0.928, 5.133, 18.739], [5.892, 6.979, 22.512], [0.325, 1.727, 24.323], [0.325, 8.729, 24.325], [5.874, 8.559, 18.874], [10.106, 3.673, 18.054], [6.002, 1.961, 19.025], [7.236, 1.863, 20.71], [2.195, 5.221, 20.584], [3.171, 10.479, 22.314], [5.572, 8.726, 24.328], [1.8, 8.672, 20.674], [9.676, 3.477, 23.903], [6.647, 9.259, 17.154], [1.758, 5.232, 22.801], [9.668, 8.773, 20.077], [4.177, 8.999, 19.89], [7.098, 5.38, 16.895], [1.762, 1.73, 22.799], [0.64, 6.981, 22.51], [4.526, 7.808, 17.344], [7.012, 1.728, 22.808], [4.969, 6.558, 19.577], [9.663, 1.819, 20.324], [8.652, 6.916, 20.203], [0.555, 8.546, 18.657], [5.896, 3.479, 22.516], [0.173, 0.745, 16.215], [1.761, 8.73, 22.798], [0.645, 10.48, 22.509], [0.323, 5.229, 24.325], [5.57, 5.229, 24.328], [7.339, 5.3, 20.614], [3.279, 3.263, 20.231], [9.674, 6.978, 23.902], [8.422, 10.472, 22.322], [2.622, 3.87, 18.492], [9.817, 8.772, 16.91], [1.969, 1.767, 20.739], [8.37, 10.496, 20.133], [3.169, 3.48, 22.318], [9.679, 10.476, 23.902], [8.383, 5.23, 24.276], [8.385, 1.73, 24.277], [8.448, 6.983, 16.675], [3.129, 5.234, 24.272], [7.383, 7.075, 18.582], [5.173, 3.723, 19.943], [7.01, 8.728, 22.806], [3.165, 6.988, 22.316], [0.644, 3.48, 22.51], [3.133, 1.731, 24.271], [4.421, 6.98, 23.901], [5.573, 1.728, 24.328], [3.189, 7.152, 20.206], [1.042, 10.26, 13.872], [8.383, 8.728, 24.278], [6.2, 5.164, 18.815], [2.58, 9.254, 16.072], [1.375, 4.834, 16.721], [3.734, 7.548, 15.722], [9.027, 10.75, 18.269], [6.35, 0.219, 12.144], [9.902, 6.667, 18.449], [1.943, 6.611, 12.69], [10.201, 3.875, 16.134], [7.536, 3.46, 18.773], [8.189, 0.149, 15.708], [6.475, 1.578, 17.096], [1.028, 7.859, 11.845], [0.894, 5.365, 13.249], [8.799, 3.387, 20.218], [3.285, 0.82, 14.056], [6.633, 3.713, 15.893], [1.924, 9.415, 12.478], [8.496, 3.103, 15.812], [6.618, 4.522, 14.404], [1.955, 0.404, 15.541], [5.461, 0.184, 15.28], [5.192, 7.848, 14.664], [4.095, 1.45, 19.412], [2.542, 7.777, 13.868], [9.568, 5.58, 15.829], [6.615, 9.316, 13.109], [1.938, 7.015, 18.61]]}, "run_times": ["melt and quench of 2 cells with the learned potential PET-MAD, 64 runs (171 atoms): 3,231 to 6,951 s each on 4 vCPUs (AMD EPYC).", "r²SCAN relaxation, 127 runs (171 atoms): 97 to 907 s each on 16 vCPUs (AMD EPYC, Intel Xeon).", "HSE06 single point, 4 runs (171 atoms): 388 to 1,281 s each on 16 vCPUs (AMD EPYC, Intel Xeon)."]}